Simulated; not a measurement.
{"material": "amorphous Sb₅₁Ge₁₁Te₃₈", "family": "selector and phase-change alloys", "design": {"base": "Sb", "second": "Ge", "second_percent": 11, "third": "Te", "third_percent": 38, "fourth": null, "fourth_percent": 0}, "nominal_atomic_percent": {"Ge": 11.0, "Sb": 51.0, "Te": 38.0}, "method": "One cell of this glass, which learned potentials quenched from the melt and DFT then relaxed. One cell's values scatter about the glass's. The melts were cooled under a load, which was chosen to bring six trial glasses near their measured densities. So fast a quench leaves more disorder than a real glass has, and the composition may really crystallise or unmix. The cells were relaxed in r²SCAN+rVV10 at one k-point, without spin, first by VASP and then more tightly by our DFT code, which moved this cell's atoms by up to 0.35 Å. The density, the neighbours, the spectrum and HSE06's levels are our DFT code's, of the cells as it left them. The moduli, the formation energy and any dielectric constant are VASP's, of the cells as VASP had left them. A cell counts as relaxed if no force is over 0.15 eV/Å. A learned potential proposes how the ions follow a strain or a field, and directions in which it slides are pinned. That can leave one cell's modulus a fifth too high. The moduli are Voigt's averages, an upper bound. Neighbours are counted within 0.4 Å of the sum of their covalent radii but not across four-membered rings, and their means are over the atoms. The mean bond length averages each kind of bond's median. The formation energy is from the elements' crystals and molecules, whose runs had their own cutoff and k-meshes, with no correction. The electrons' responses are plain r²SCAN's. The spectrum is our DFT code's, of independent electrons on a 2×2×2 mesh, with the empty bands raised by HSE06's shift. Tauc's line is fitted where α is 100,000 to 400,000 per cm. The index is at 1550 nm, from that spectrum alone. The index leaves out the defects' absorption, below the Tauc gap or under 0.25 eV in r²SCAN. A nearly gapless cell's index can be a fifth from the others'. In plain r²SCAN this cell's gap is 0.43 eV at Γ, but 0.04 eV on the spectrum's mesh, so a gap at Γ overstates its band gap.", "check_against_measurements": {"summary": "Against measurements on chalcogenide films and glasses, this method's mean error, and its root-mean-square error in a change, were: density 3% low and 4% (32 cases, and 1 with no value); Young's modulus 14% low and 20% (32 cases); index 7% high and 11% (18 cases); dielectric constant κ 4% high and 24% (8 cases, and 2 with no value); Tauc gap 22% low and 29% (27 cases). Over amorphous materials of all sorts, they were 1% high and 2% for 50 bond lengths, and 1% high and 13% for 53 coordination numbers. Between like materials the Tauc gap did no better than predicting no change. There were too few cases to judge dielectric constant κ. No formation energy or thermal conductivity was compared. The check didn't have our DFT code's relaxation, spectra and levels, so the errors with those are untested.", "properties": {"density": {"bar": "met", "least_change_taken_as_resolved": "10%"}, "Young's modulus": {"bar": "missed, with an error in a change of 20%, against a bar of 13% and 44% for predicting no change", "least_change_taken_as_resolved": "22%"}, "refractive index": {"bar": "missed, with an error in a change of 11%, against a bar of 3.5% and 22% for predicting no change", "least_change_taken_as_resolved": "13%"}, "mean bond length": {"bar": "missed, with an error in a change of 2.7% among films, against a bar of 2% and 22% for predicting no change", "least_change_taken_as_resolved": "4%"}, "mean coordination number": {"bar": "missed, with an error in a change of 13% (15% among films), against a bar of 10% and 69% for predicting no change", "least_change_taken_as_resolved": "17%"}}, "failed": {"Tauc gap, between like materials": "an error in a change of 29%, against a bar of 9% and 24% for predicting no change"}}, "atoms_in_the_cell": {"Ge": 11, "Sb": 52, "Te": 39}, "density_g_per_cm3": 5.908, "youngs_modulus_gpa": null, "mean_coordination": 2.863, "mean_bond_length_angstrom": 2.857, "formation_energy_ev_per_atom": 0.06, "refractive_index": 5.422, "tauc_gap_ev": 0.366, "bulk_modulus_gpa": null, "shear_modulus_gpa": null, "hse06_gap_between_levels_at_gamma_ev": 0.595, "failures": ["It gave no response to a field. The electrons didn't reach self-consistency."], "structure_from_the_learned_potential": {"cubic_cell_side_angstrom": 14.835, "positions_angstrom": {"Ge": [[0.744, 1.007, 13.371], [10.657, 11.979, 14.736], [9.317, 0.921, 5.636], [2.351, 14.09, 1.438], [11.733, 5.296, 8.943], [13.6, 10.812, 1.873], [2.059, 7.326, 12.255], [13.774, 6.239, 13.741], [11.042, 8.301, 0.31], [5.913, 5.098, 8.359], [1.743, 7.675, 1.207]], "Sb": [[6.25, 11.359, 6.545], [2.153, 5.715, 6.657], [2.896, 9.339, 8.551], [10.671, 5.033, 4.953], [13.965, 8.198, 0.796], [5.271, 12.425, 14.512], [12.271, 1.389, 3.76], [6.6, 3.671, 0.09], [3.275, 0.367, 10.647], [0.498, 9.21, 5.266], [8.206, 6.675, 9.382], [4.417, 8.429, 3.798], [9.127, 11.834, 7.013], [6.16, 0.545, 7.927], [13.342, 7.041, 3.385], [7.572, 9.206, 13.994], [10.212, 4.447, 0.739], [0.498, 7.843, 7.803], [6.567, 3.361, 6.317], [3.554, 9.661, 1.31], [2.543, 5.689, 14.398], [7.657, 5.077, 4.2], [3.89, 3.182, 5.232], [13.39, 0.286, 7.37], [4.022, 7.393, 10.47], [4.287, 1.87, 14.773], [5.581, 4.805, 12.432], [13.806, 10.321, 9.847], [14.108, 12.857, 3.91], [3.645, 0.332, 4.869], [11.98, 14.826, 1.218], [5.771, 5.802, 2.0], [1.588, 11.546, 9.963], [13.898, 11.411, 6.437], [12.305, 14.403, 11.788], [0.053, 0.68, 4.845], [7.302, 12.865, 10.664], [10.637, 7.943, 4.061], [12.364, 4.423, 2.7], [3.109, 10.447, 5.613], [9.136, 14.638, 1.674], [3.521, 4.109, 2.496], [0.125, 2.281, 8.752], [13.78, 9.784, 12.735], [9.372, 4.182, 8.459], [8.81, 1.194, 13.931], [9.284, 3.192, 11.189], [11.228, 1.452, 9.876], [7.782, 7.416, 5.885], [12.822, 6.229, 6.665], [8.912, 10.669, 9.638], [13.036, 3.589, 10.571]], "Te": [[6.508, 2.632, 10.713], [11.504, 2.392, 6.564], [11.373, 8.878, 6.616], [1.319, 12.898, 7.378], [14.756, 3.954, 6.279], [2.694, 2.665, 12.233], [9.011, 14.386, 8.259], [0.115, 4.152, 14.681], [7.106, 9.536, 4.1], [4.829, 14.738, 2.193], [10.941, 13.769, 4.609], [7.912, 6.346, 12.186], [1.981, 12.059, 3.152], [1.83, 9.854, 12.942], [1.78, 6.221, 3.45], [6.571, 9.398, 8.681], [10.984, 10.476, 2.342], [12.008, 12.46, 9.668], [8.747, 7.227, 1.246], [3.288, 4.875, 9.253], [8.914, 2.258, 2.991], [5.075, 7.029, 6.678], [3.262, 1.497, 7.98], [7.637, 11.44, 0.944], [11.809, 2.131, 14.228], [5.713, 10.876, 12.131], [0.429, 14.758, 10.726], [0.855, 1.31, 1.711], [2.282, 13.554, 13.709], [10.445, 9.877, 13.0], [6.017, 0.071, 13.215], [6.383, 14.39, 5.286], [9.662, 13.627, 12.635], [11.038, 7.522, 10.112], [13.486, 12.197, 14.312], [4.966, 7.884, 14.395], [5.063, 12.847, 8.832], [11.254, 5.915, 13.289], [14.553, 6.739, 11.24]]}}, "structure_relaxed_by_dft": {"cubic_cell_side_angstrom": 15.041, "positions_angstrom": {"Ge": [[0.705, 0.982, 13.809], [10.993, 12.16, 14.818], [9.271, 1.04, 5.766], [2.302, 13.72, 1.206], [11.865, 5.353, 9.065], [13.673, 10.867, 1.96], [2.117, 7.421, 12.438], [13.974, 6.223, 14.101], [11.216, 8.341, 0.166], [6.0, 5.139, 8.468], [1.789, 7.842, 1.234]], "Sb": [[6.31, 11.517, 6.665], [2.134, 5.877, 6.743], [2.948, 9.359, 8.766], [10.917, 5.109, 5.169], [14.16, 8.318, 0.798], [5.307, 12.418, 14.492], [12.345, 1.377, 3.859], [6.481, 3.375, 0.388], [3.032, 0.37, 11.021], [0.34, 9.306, 5.517], [8.418, 6.9, 10.073], [4.484, 8.41, 3.852], [9.15, 12.2, 7.047], [6.018, 0.649, 7.944], [13.619, 7.13, 3.358], [7.679, 9.273, 14.042], [10.301, 4.319, 1.031], [0.549, 7.925, 8.06], [6.574, 3.504, 6.239], [3.714, 9.768, 1.331], [2.698, 5.894, 14.633], [7.769, 5.36, 4.351], [4.031, 3.381, 4.909], [13.426, 0.436, 7.421], [4.072, 7.358, 10.579], [4.479, 1.335, 14.984], [5.672, 4.472, 12.788], [14.014, 10.582, 10.049], [14.172, 12.97, 3.992], [3.661, 0.537, 4.741], [12.077, 0.025, 1.318], [6.025, 6.468, 2.36], [1.676, 11.593, 10.168], [13.887, 11.54, 6.555], [12.752, 14.741, 12.017], [14.91, 0.58, 4.959], [7.495, 12.994, 10.774], [10.998, 8.195, 3.914], [12.537, 4.493, 2.883], [2.858, 10.759, 5.9], [9.234, 14.822, 1.786], [4.195, 4.333, 2.106], [0.071, 2.411, 8.681], [14.051, 9.878, 12.891], [9.349, 4.462, 8.74], [8.856, 1.051, 14.187], [9.461, 3.235, 11.334], [11.447, 1.503, 10.072], [7.917, 7.69, 6.14], [13.012, 6.338, 6.82], [9.161, 10.91, 9.627], [13.282, 3.628, 10.628]], "Te": [[6.717, 2.539, 10.892], [11.419, 2.57, 6.81], [11.506, 9.426, 6.378], [1.534, 12.797, 7.416], [14.897, 4.252, 6.186], [2.544, 2.687, 12.542], [8.974, 14.741, 8.298], [0.304, 4.311, 0.093], [7.34, 9.792, 4.34], [4.853, 14.39, 2.026], [10.949, 14.091, 4.771], [8.015, 6.108, 12.815], [1.787, 12.044, 3.377], [1.905, 10.014, 13.033], [2.135, 6.598, 3.527], [6.868, 9.552, 8.709], [11.011, 10.624, 2.221], [12.223, 12.723, 10.055], [8.848, 7.522, 1.114], [3.313, 4.861, 9.269], [8.931, 2.317, 2.999], [5.217, 7.182, 6.856], [3.228, 1.507, 7.522], [7.558, 11.444, 0.833], [11.81, 2.25, 14.645], [5.828, 10.969, 12.022], [0.351, 14.936, 10.206], [1.007, 0.969, 1.496], [2.38, 13.816, 13.338], [10.683, 10.064, 13.144], [6.235, 14.879, 13.261], [6.283, 14.642, 5.308], [10.062, 13.9, 12.804], [11.169, 7.631, 10.221], [13.794, 12.295, 14.595], [5.033, 8.068, 14.502], [5.224, 13.158, 9.071], [11.464, 5.9, 13.684], [14.696, 6.896, 11.642]]}}, "structure_as_vasp_had_left_it": {"cubic_cell_side_angstrom": 15.044, "positions_angstrom": {"Ge": [[0.725, 0.989, 13.709], [11.044, 12.17, 14.891], [9.388, 0.988, 5.769], [2.343, 13.824, 1.167], [11.866, 5.405, 9.062], [13.73, 10.89, 1.98], [2.096, 7.412, 12.415], [13.957, 6.235, 14.096], [11.205, 8.343, 0.225], [5.993, 5.15, 8.481], [1.823, 7.738, 1.179]], "Sb": [[6.219, 11.606, 6.653], [2.094, 5.888, 6.802], [2.924, 9.347, 8.795], [10.914, 5.129, 5.126], [14.222, 8.306, 0.814], [5.282, 12.496, 14.564], [12.396, 1.38, 3.863], [6.723, 3.508, 0.331], [3.047, 0.299, 10.965], [0.34, 9.263, 5.527], [8.407, 6.953, 9.961], [4.51, 8.355, 3.802], [9.119, 12.115, 7.025], [6.11, 0.69, 7.952], [13.672, 7.095, 3.378], [7.653, 9.327, 14.077], [10.322, 4.337, 1.035], [0.476, 7.941, 8.117], [6.549, 3.505, 6.262], [3.723, 9.688, 1.295], [2.675, 5.806, 14.547], [7.745, 5.345, 4.348], [3.908, 3.349, 5.119], [13.481, 0.425, 7.432], [4.068, 7.353, 10.584], [4.541, 1.627, 0.004], [5.766, 4.522, 12.772], [14.002, 10.587, 10.042], [14.368, 12.999, 3.953], [3.657, 0.494, 4.813], [12.076, 0.039, 1.307], [5.965, 6.242, 2.252], [1.669, 11.593, 10.215], [14.019, 11.602, 6.533], [12.588, 14.685, 12.026], [14.99, 0.634, 4.967], [7.505, 13.057, 10.797], [11.006, 8.118, 3.914], [12.579, 4.47, 2.877], [2.911, 10.634, 5.865], [9.216, 14.877, 1.775], [3.905, 4.285, 2.298], [0.097, 2.398, 8.738], [14.013, 9.873, 12.896], [9.362, 4.488, 8.693], [8.786, 1.156, 14.213], [9.463, 3.265, 11.296], [11.421, 1.512, 10.037], [7.849, 7.705, 6.146], [12.995, 6.386, 6.793], [9.07, 10.882, 9.641], [13.259, 3.645, 10.632]], "Te": [[6.728, 2.54, 10.866], [11.495, 2.571, 6.808], [11.462, 9.191, 6.461], [1.555, 12.745, 7.399], [14.931, 4.201, 6.256], [2.616, 2.667, 12.437], [9.083, 14.663, 8.258], [0.263, 4.255, 15.018], [7.178, 9.753, 4.279], [4.847, 14.643, 2.064], [11.042, 14.048, 4.756], [8.056, 6.227, 12.71], [1.97, 12.05, 3.361], [1.888, 10.001, 13.039], [2.067, 6.338, 3.41], [6.739, 9.593, 8.688], [11.067, 10.655, 2.278], [12.18, 12.718, 9.99], [8.797, 7.546, 1.116], [3.292, 4.854, 9.286], [8.972, 2.355, 3.031], [5.157, 7.144, 6.831], [3.291, 1.45, 7.699], [7.531, 11.478, 0.905], [11.814, 2.27, 14.63], [5.799, 11.08, 12.085], [0.327, 14.901, 10.28], [0.9, 0.987, 1.419], [2.389, 13.791, 13.359], [10.695, 10.084, 13.197], [6.188, 14.964, 13.312], [6.329, 14.683, 5.305], [9.954, 13.86, 12.886], [11.167, 7.683, 10.232], [13.831, 12.304, 14.592], [5.052, 8.0, 14.442], [5.251, 13.188, 9.04], [11.442, 5.937, 13.685], [14.67, 6.913, 11.627]]}}, "notes_on_the_results": {"why_null": "Values of youngs_modulus_gpa, bulk_modulus_gpa and shear_modulus_gpa that aren't known to be sound are left out."}, "run_times": ["melt and quench on a learned NEP in LAMMPS, and an anneal on PET-MAD-S 1.6, 6 runs (98 to 102 atoms): 684 to 1,430 s each on 4 vCPUs (AMD EPYC, Intel Xeon).", "r²SCAN+rVV10 relaxation in our DFT code, 6 runs (98 to 102 atoms): 58 to 581 s each on 8 vCPUs (AMD EPYC, Intel Xeon).", "r²SCAN optical spectrum and HSE06 levels in our DFT code, 6 runs (98 to 102 atoms): 117 to 265 s each on 16 vCPUs (AMD EPYC, Intel Xeon)."]}